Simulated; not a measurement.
{"formula": "Y3AgIn2", "space_group": "P4/mmm", "property": "electric field gradients and quadrupole couplings", "method": {"name": "r²SCAN", "program": "dft", "known_error": "In our tests on 74 crystals, 83 quadrupole couplings of various elements lay typically 10% from the measured ones, and within 25% four times in five, though small ones can be far off."}, "notes": ["The gradients are for atoms at rest. Vzz is the tensor's principal value of largest size. A coupling is the size of eQVzz/h, for the isotope's tabulated quadrupole moment Q (Stone, IAEA, INDC(NDS)-0833, 2021). A site's number counts its element's sites in the structure's order.", "Spin–orbit coupling is left out, which can move the gradients at and beside In. In our tests it moved some heavy elements' by next to nothing, and Bi's in Bi₂Se₃ by over half."], "caution": "Some of these results are doubtful; see the notes after them.", "values": {"sites": {"Y1": {"Vzz_1e21_V_per_m2": -0.24, "asymmetry": 0.0}, "Y2": {"Vzz_1e21_V_per_m2": 0.07, "asymmetry": 0.0}, "Ag": {"Vzz_1e21_V_per_m2": 3.83, "asymmetry": 0.0}, "In": {"Vzz_1e21_V_per_m2": -8.72, "asymmetry": 0.0, "Vzz_axis": "along c", "isotope": "115In", "quadrupole_coupling_size_MHz": 163, "highest_NQR_line_MHz": 27.1}}}, "structure": {"cell": {"a": 3.62, "c": 11.757}, "sites": [["Y", "1a", 0, 0, 0], ["Y", "2g", 0, 0, 0.3466], ["Ag", "1d", 0.5, 0.5, 0.5], ["In", "2h", 0.5, 0.5, 0.1751]], "relaxed_in": "r²SCAN", "starting_structure": "a calculated one from the Alexandria database"}, "ground_state": {"method": "r²SCAN", "program": "dft", "energy_above_hull_meV_per_atom": 18, "magnetic_order": "none"}, "notes_on_the_results": {"notes": ["By Löwdin's projections, In's p orbital along the axis of Vzz holds 0.94 electrons, and the two across it 0.77 each on average. These counts move charge from anions to cations, so they compare only between sites with like neighbours, and to about 0.03 electron. In our tests an imbalance of under 0.2 electron followed the gradient poorly.", "At Y1, Y2 and Ag, a coarser mesh of k-points may change the gradient by up to a quarter, or by 0.04 × 10²¹ V/m² where it is small."]}, "run_times": {"this_property": ["r²SCAN single point with electric field gradients (6 atoms, 2,560 k-points): 10 s on 16 vCPUs (AMD EPYC).", "r²SCAN single point with electric field gradients (6 atoms, 1,200 k-points): 17 s on 4 vCPUs (AMD EPYC).", "r²SCAN single point (6 atoms, 588 k-points): 13 s on 4 vCPUs (AMD EPYC).", "Together these used 4.7 vCPU-minutes."]}}